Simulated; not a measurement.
{"formula": "Ca2Fe2O5", "space_group": "Pnma", "property": "Bader charges", "method": {"name": "r²SCAN+U (U = 2.5 eV on Fe), with Bader's analysis of the density", "program": "our DFT code", "known_error": "In our tests on over 100 crystals, our DFT code's and VASP's mean charges of an element differed by 0.01 e in the median, and by about 0.3 e at most, in perchlorates, where our DFT code's match a calculation with all the electrons."}, "notes": ["Sites are numbered by element in the order of the structure's list, and are given only where an element's atoms differ by 0.05 e or more.", "A Bader charge is not an oxidation state: in a salt it's usually smaller, and in an alloy it also counts how the atoms share the space.", "Our own script averages the atoms' charges, and gives any maximum of the density on a bond between two like atoms of a non-metal or metalloid to those atoms.", "The remaining notes are on the crystal's structure and ground state.", "In our tests on oxides, the gap in r²SCAN with a U missed measured ones by 0.5 eV on average, and was about as often too wide as too narrow.", "r²SCAN+U can choose the wrong magnetic order, or give one to a crystal that really has none."], "values": {"mean_charges_e": {"Ca": 1.59, "Fe": 1.82, "O": -1.36}, "charges_of_unlike_sites_e": {"Fe1": 1.88, "Fe2": 1.75}, "mean_basin_volumes_Å3": {"Ca": 11.7, "Fe": 8.7, "O": 14.2}}, "structure": {"cell": {"a": 5.449, "b": 14.69, "c": 5.594}, "sites": [["Ca", "8d", 0.0282, 0.1083, 0.4785], ["Fe", "4a", 0, 0, 0], ["Fe", "4c", 0.054, 0.25, 0.9361], ["O", "4c", 0.4002, 0.25, 0.8723], ["O", "8d", 0.0299, 0.6406, 0.9229], ["O", "8d", 0.2285, 0.5179, 0.2714]], "relaxed_in": "r²SCAN+U (U = 2.5 eV on Fe)", "starting_structure": "a measured one from the Crystallography Open Database"}, "ground_state": {"method": "r²SCAN+U", "program": "our DFT code", "energy_above_hull_meV_per_atom": 0, "magnetic_order": "antiferromagnetic"}, "run_times": {"this_property": ["Our DFT code, r²SCAN+U single point with Bader charges (36 atoms, 100 k-points, spin-polarised): 57 s on 16 vCPUs (AMD EPYC)."]}}